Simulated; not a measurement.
{"material": "amorphous SiO₂/largely crystalline HfO₂ with an oxide layer of Mo, at 10.9×10¹⁴ cations/cm²", "family": "thinner and thicker dipole layers between amorphous silica and largely crystalline hafnia", "design": {"dopant": "Mo", "codopant": null, "share": 50, "cations": 12}, "added_cations_1e14_per_cm2": {"Mo": 10.88}, "method": "Learned potentials made this structure. NEP89 quenched the two films, and PET-MAD relaxed them, and then, with every mass set to 25 u, melted the middle of the stack at 5000 K, held it at 3200 K for 4.5 ps, cooled it to 1400 K in 9 ps and then to 100 K, and relaxed it. r²SCAN at 500 eV (PAW, Γ point, dipole correction) then relaxed it for up to 12 steps, towards 0.12 eV/Å. Atoms tagged 0 stayed where the potentials put them, and those tagged 2 moved as one body. The undoped stacks' and crystalline oxides' values were calculated beforehand in the DFT code, with the same PAW files. A threshold shift is the vacuum step of a blank, which is the same stack with a layer of HfO₂, less this stack's. The blank's layer has as many cations as this one. What HSE06 adds to the blank is taken from a blank with eight. No cell was tested for whether bonds still join the silica to the hafnia.", "check_against_measurements": "At this dose the method failed its check. With La, Al and Y, mean shifts from the blank were 0.37 V off, where predicting no shift gives 0.29, though the three came out in the measured order. From the stack with no layer, which wasn't the check's zero, they were 0.20 V off. The measured values were interpolated or scaled from other doses, and the other elements and quantities are unchecked at this one. No measured shift was compared for Mo.", "limits": "There is no silicon channel, gate metal or fixed charge, and the layer was put at the interface by hand. The potentials have no explicit long-range electrostatics. PET-MAD's energies favour large dipoles more than r²SCAN's do, so it probably exaggerates differences between layers. The slab's free faces can set its gap. The melt's height is fixed by an assumed volume for each oxide, which the added thickness mostly repeats.", "note": "This is one small glass. Its step scatters from glass to glass by 0.6 to 1.2 V, depending on the layer, so only the mean of many is a prediction. A state's shares are as the DFT code divides it among the atoms, and another division would give other shares.", "zero_of_the_shifts": "The blank only adds HfO₂ to HfO₂, which should shift nothing, yet its vacuum step lies 0.41 ± 0.05 V from that of the stack with no layer, for an unknown cause. So the zero of these shifts is unsure by about that much, and those from the blank were mostly more negative than the measured ones.", "threshold_shift_of_all_cells_V": {"mean": -0.455, "standard_error": 0.092, "cells": 126, "mean_from_the_stack_with_no_layer": -0.041}, "r2SCAN": {"vacuum_step_hafnia_less_silica_eV": -0.945, "slab_gap_eV": 2.464, "highest_filled_state_shares": {"O": 0.95, "Si": 0.0, "Hf": 0.04, "Mo": 0.0}, "lowest_empty_state_shares": {"O": 0.36, "Si": 0.0, "Hf": 0.02, "Mo": 0.62}, "threshold_shift_V": -0.619, "largest_force_left_eV_per_angstrom": 0.236, "dopants": {"Mo": {"effective_coordination_number": 3.87, "oxygen_bond_angstrom": 1.782, "share_of_its_oxygens_on_Si": 0.17, "share_of_its_oxygens_on_Hf": 0.35}}, "Si_O_Si_bridges": 44, "oxygens_on_one_Si": 8, "O_O_bonds": 0}, "structure_from_the_learned_potentials": {"cell_angstrom": [10.5, 10.5, 33.0], "elements": "O O O O O O Si O O O O O Si Si O O Si O O Si O O Si Si O O O Si O Si Si O O O O O Si O O O Si O O Si Si Si O Si Si Si Si Si O O Si Si O O O O O Si O O Si O O O O O O O Hf O Hf Hf O Hf Hf Hf O Hf O O O O O O O Hf Hf O Hf Hf O O O O Hf O O O Hf O O O O Hf O O O O O Hf O O O Hf Hf Hf O Hf O O O Hf Hf O O O O O O O O O O Hf Hf O O O Hf O O O O O O O Mo O O O O O O Mo O O O O O O O Mo Mo O O O Mo O Mo O Mo O O Mo Mo O O Mo O O O O O Mo O O O Mo", "tags": "110111010000111101000011111101010110011010100010111110011111100110000001211121212222122121212111212211212112111221112111122221221122122221211122111111111111111111111111111111111111111111111111", "positions_angstrom": [[7.666, 5.485, 11.1], [2.551, 10.251, 12.903], [5.738, 10.232, 6.292], [3.758, 8.379, 11.473], [2.825, 5.447, 16.159], [4.199, 1.131, 10.828], [6.43, 6.566, 7.52], [6.964, 8.053, 10.602], [1.25, 0.537, 7.405], [0.655, 1.933, 5.285], [3.642, 8.702, 6.73], [6.142, 5.999, 9.042], [4.17, 5.209, 15.197], [3.846, 6.999, 10.641], [10.062, 1.327, 9.087], [4.822, 1.917, 13.335], [0.728, 7.141, 7.921], [2.277, 1.992, 9.363], [9.621, 7.134, 5.375], [8.644, 1.46, 8.26], [10.139, 5.967, 7.679], [3.02, 0.403, 5.612], [2.915, 4.936, 12.414], [8.477, 3.024, 13.3], [2.693, 5.969, 11.17], [9.985, 6.539, 11.57], [9.352, 8.939, 10.567], [6.557, 6.486, 10.513], [0.461, 9.756, 5.18], [5.626, 2.577, 14.575], [0.999, 1.764, 8.442], [5.229, 6.246, 15.772], [2.16, 6.698, 7.269], [0.841, 7.416, 9.499], [6.07, 2.73, 11.18], [4.944, 6.432, 6.806], [1.363, 0.512, 5.789], [7.754, 2.352, 9.284], [7.043, 3.175, 14.02], [7.773, 0.113, 8.033], [3.288, 0.735, 9.564], [8.379, 9.39, 5.863], [5.16, 6.291, 11.263], [7.14, 9.61, 6.92], [4.124, 10.233, 6.67], [3.674, 7.267, 7.441], [3.579, 3.6, 11.771], [10.28, 2.947, 6.27], [0.036, 7.855, 10.829], [7.868, 9.284, 11.156], [2.467, 9.312, 11.578], [7.367, 1.852, 10.776], [5.949, 1.44, 15.68], [0.056, 8.493, 7.326], [9.87, 8.713, 5.873], [4.618, 2.368, 11.788], [9.657, 2.535, 14.315], [1.134, 8.46, 11.82], [3.839, 5.49, 13.635], [8.442, 2.176, 11.944], [9.177, 4.461, 12.944], [9.252, 5.818, 6.322], [8.962, 2.128, 6.808], [7.255, 0.222, 10.731], [8.726, 5.848, 12.259], [9.746, 4.379, 5.679], [3.961, 7.389, 9.036], [6.796, 8.162, 7.584], [7.65, 5.815, 6.728], [4.055, 0.388, 8.163], [0.745, 3.134, 7.585], [2.35, 10.037, 10.124], [5.205, 6.687, 26.29], [2.098, 3.923, 23.383], [1.413, 6.401, 20.86], [6.975, 7.696, 23.554], [5.204, 2.803, 27.764], [3.522, 9.811, 23.992], [3.455, 4.099, 27.394], [8.794, 5.379, 21.55], [1.705, 2.803, 27.766], [6.956, 9.35, 27.391], [10.455, 0.32, 26.005], [6.955, 2.849, 25.809], [2.64, 9.588, 20.221], [5.207, 8.055, 27.761], [5.205, 10.495, 27.816], [7.068, 1.861, 22.071], [3.453, 2.848, 25.809], [3.483, 5.541, 23.56], [3.455, 9.349, 27.391], [8.756, 7.063, 24.219], [6.953, 4.099, 27.394], [6.947, 1.204, 20.083], [4.912, 3.871, 23.566], [10.036, 3.57, 21.81], [3.455, 0.321, 26.002], [1.538, 3.085, 15.709], [8.703, 6.685, 26.292], [10.458, 8.1, 25.805], [1.758, 1.618, 24.252], [10.315, 9.58, 20.116], [10.455, 9.347, 27.392], [10.427, 1.078, 22.516], [3.456, 5.572, 26.004], [4.068, 4.575, 19.397], [8.659, 1.878, 24.159], [1.704, 6.685, 26.289], [5.866, 9.472, 16.931], [0.281, 2.705, 18.19], [1.423, 4.4, 20.028], [8.705, 8.054, 27.762], [8.704, 10.496, 27.82], [6.845, 3.124, 23.651], [6.372, 2.884, 19.069], [8.15, 8.375, 18.814], [10.456, 2.847, 25.812], [0.215, 7.708, 23.625], [0.188, 2.768, 23.565], [3.466, 2.366, 23.339], [5.269, 8.842, 14.352], [5.206, 1.436, 26.291], [3.456, 8.098, 25.807], [1.705, 5.245, 27.817], [5.204, 5.245, 27.818], [1.146, 10.113, 21.748], [1.705, 1.435, 26.293], [8.706, 2.804, 27.766], [5.152, 0.347, 20.282], [5.225, 6.673, 24.137], [8.701, 5.245, 27.82], [6.954, 5.571, 26.004], [1.908, 6.658, 24.246], [6.958, 8.1, 25.806], [1.704, 8.053, 27.76], [6.957, 0.323, 26.003], [1.706, 10.494, 27.819], [8.455, 0.285, 22.75], [10.454, 4.099, 27.395], [4.891, 1.156, 24.191], [7.161, 9.608, 23.612], [7.97, 4.595, 23.254], [8.707, 1.436, 26.294], [10.453, 5.571, 26.006], [9.878, 6.85, 20.226], [7.849, 9.298, 12.784], [3.052, 0.46, 22.387], [0.848, 0.565, 15.424], [7.388, 0.382, 18.285], [3.568, 8.121, 16.654], [10.145, 3.003, 19.786], [7.372, 7.688, 15.734], [6.667, 4.941, 20.992], [1.404, 0.114, 17.996], [1.42, 2.266, 13.084], [9.98, 8.193, 14.497], [0.035, 6.015, 22.454], [0.521, 3.87, 14.515], [3.16, 5.985, 21.734], [1.419, 1.919, 20.49], [8.0, 6.773, 13.35], [8.468, 2.059, 16.572], [4.926, 8.085, 19.87], [1.635, 9.398, 23.84], [8.221, 10.103, 15.383], [1.914, 1.304, 16.926], [5.885, 4.594, 19.434], [8.997, 1.7, 20.005], [7.786, 10.017, 20.953], [0.848, 7.519, 16.619], [2.724, 3.103, 19.938], [10.203, 0.134, 12.808], [8.916, 8.475, 20.293], [10.296, 5.11, 15.374], [4.288, 9.35, 20.784], [3.371, 0.759, 16.284], [2.983, 2.389, 18.335], [7.436, 0.743, 16.542], [5.478, 8.164, 15.878], [1.392, 8.095, 21.815], [1.476, 4.779, 13.18], [2.319, 6.958, 17.164], [7.81, 7.31, 21.697], [4.726, 3.695, 15.311], [4.591, 8.812, 22.576], [9.748, 9.183, 22.608], [6.471, 5.662, 18.275], [1.078, 0.659, 13.617], [2.159, 6.817, 18.934], [3.836, 2.73, 21.27], [9.067, 4.423, 19.656], [8.333, 8.369, 14.34]]}, "structure_after_r2SCAN": {"cell_angstrom": [10.5, 10.5, 33.0], "elements": "O O O O O O Si O O O O O Si Si O O Si O O Si O O Si Si O O O Si O Si Si O O O O O Si O O O Si O O Si Si Si O Si Si Si Si Si O O Si Si O O O O O Si O O Si O O O O O O O Hf O Hf Hf O Hf Hf Hf O Hf O O O O O O O Hf Hf O Hf Hf O O O O Hf O O O Hf O O O O Hf O O O O O Hf O O O Hf Hf Hf O Hf O O O Hf Hf O O O O O O O O O O Hf Hf O O O Hf O O O O O O O Mo O O O O O O Mo O O O O O O O Mo Mo O O O Mo O Mo O Mo O O Mo Mo O O Mo O O O O O Mo O O O Mo", "tags": "110111010000111101000011111101010110011010100010111110011111100110000001211121212222122121212111212211212112111221112111122221221122122221211122111111111111111111111111111111111111111111111111", "positions_angstrom": [[7.69, 5.505, 11.12], [2.62, 10.179, 12.966], [5.738, 10.232, 6.292], [3.788, 8.363, 11.477], [3.042, 5.449, 16.063], [4.248, 1.163, 10.833], [6.43, 6.566, 7.52], [7.029, 8.066, 10.574], [1.25, 0.537, 7.405], [0.655, 1.933, 5.285], [3.642, 8.702, 6.73], [6.142, 5.999, 9.042], [4.407, 5.269, 15.118], [3.877, 6.991, 10.636], [10.064, 1.318, 9.08], [4.973, 1.878, 13.378], [0.728, 7.141, 7.921], [2.282, 1.986, 9.36], [9.621, 7.134, 5.375], [8.644, 1.46, 8.26], [10.139, 5.967, 7.679], [3.02, 0.403, 5.612], [3.026, 4.934, 12.429], [8.638, 3.016, 13.268], [2.754, 5.934, 11.162], [10.01, 6.552, 11.54], [9.418, 8.954, 10.51], [6.597, 6.504, 10.504], [0.461, 9.756, 5.18], [5.801, 2.547, 14.61], [0.999, 1.764, 8.442], [5.439, 6.356, 15.666], [2.16, 6.698, 7.269], [0.885, 7.413, 9.489], [6.161, 2.721, 11.218], [4.944, 6.432, 6.806], [1.363, 0.512, 5.789], [7.773, 2.379, 9.268], [7.218, 3.092, 14.007], [7.773, 0.113, 8.033], [3.319, 0.752, 9.584], [8.379, 9.39, 5.863], [5.209, 6.326, 11.262], [7.14, 9.61, 6.92], [4.124, 10.233, 6.67], [3.674, 7.267, 7.441], [3.7, 3.592, 11.821], [10.28, 2.947, 6.27], [0.08, 7.862, 10.813], [7.944, 9.297, 11.12], [2.505, 9.296, 11.604], [7.457, 1.872, 10.776], [6.151, 1.521, 15.811], [0.056, 8.493, 7.326], [9.87, 8.713, 5.873], [4.721, 2.348, 11.841], [9.841, 2.511, 14.245], [1.171, 8.445, 11.823], [3.995, 5.551, 13.581], [8.589, 2.209, 11.882], [9.247, 4.49, 12.952], [9.252, 5.818, 6.322], [8.962, 2.128, 6.808], [7.339, 0.243, 10.72], [8.772, 5.857, 12.264], [9.746, 4.379, 5.679], [3.961, 7.389, 9.036], [6.796, 8.162, 7.584], [7.65, 5.815, 6.728], [4.055, 0.388, 8.163], [0.745, 3.134, 7.585], [2.391, 10.061, 10.172], [5.903, 6.042, 26.184], [2.781, 3.261, 23.269], [2.084, 5.754, 20.77], [7.669, 7.037, 23.459], [5.902, 2.158, 27.658], [4.175, 9.173, 23.903], [4.152, 3.454, 27.288], [9.433, 4.793, 21.388], [2.403, 2.159, 27.66], [7.654, 8.706, 27.285], [11.153, -0.324, 25.899], [7.652, 2.205, 25.703], [3.269, 9.019, 20.091], [5.905, 7.411, 27.655], [5.902, 9.851, 27.71], [7.747, 1.229, 21.946], [4.15, 2.204, 25.703], [4.172, 4.897, 23.459], [4.153, 8.705, 27.285], [9.449, 6.401, 24.114], [7.65, 3.455, 27.288], [7.599, 0.538, 19.973], [5.586, 3.219, 23.429], [10.688, 2.938, 21.722], [4.153, -0.323, 25.896], [1.713, 3.058, 15.724], [9.4, 6.041, 26.186], [11.156, 7.455, 25.699], [2.468, 0.95, 24.141], [10.996, 8.985, 19.992], [11.153, 8.702, 27.286], [11.104, 0.434, 22.415], [4.154, 4.927, 25.898], [4.696, 3.992, 19.236], [9.339, 1.252, 24.045], [2.402, 6.041, 26.183], [5.938, 9.58, 16.94], [0.95, 2.03, 18.112], [2.08, 3.833, 19.843], [9.403, 7.41, 27.656], [9.402, 9.852, 27.714], [7.509, 2.462, 23.538], [6.921, 2.187, 18.937], [8.799, 7.799, 18.711], [11.153, 2.202, 25.706], [0.896, 7.07, 23.514], [0.903, 2.098, 23.47], [4.158, 1.717, 23.183], [5.397, 8.981, 14.326], [5.904, 0.792, 26.185], [4.154, 7.454, 25.701], [2.402, 4.6, 27.711], [5.902, 4.601, 27.712], [1.818, 9.467, 21.642], [2.402, 0.791, 26.187], [9.404, 2.16, 27.66], [5.837, -0.339, 20.207], [5.908, 6.02, 24.031], [9.399, 4.601, 27.714], [7.651, 4.927, 25.898], [2.586, 6.004, 24.131], [7.656, 7.456, 25.7], [2.402, 7.409, 27.654], [7.655, -0.321, 25.897], [2.403, 9.85, 27.713], [9.13, -0.354, 22.646], [11.152, 3.455, 27.289], [5.576, 0.525, 24.074], [7.856, 8.951, 23.496], [8.473, 4.002, 23.006], [9.404, 0.792, 26.188], [11.15, 4.927, 25.9], [10.531, 6.245, 20.085], [7.976, 9.309, 12.741], [3.729, -0.199, 22.271], [0.813, 0.464, 15.468], [8.041, -0.096, 18.08], [3.725, 8.114, 16.581], [10.835, 2.362, 19.774], [7.513, 7.862, 15.753], [7.405, 4.504, 20.534], [2.096, -0.534, 17.672], [1.649, 2.219, 13.135], [10.107, 8.266, 14.521], [0.686, 5.389, 22.314], [0.691, 3.847, 14.586], [3.828, 5.325, 21.634], [2.035, 1.426, 20.459], [8.102, 6.798, 13.386], [8.738, 2.066, 16.628], [5.497, 7.445, 19.75], [2.298, 8.758, 23.75], [8.342, 10.276, 15.164], [2.125, 0.909, 16.812], [6.521, 3.95, 19.107], [9.649, 1.096, 19.933], [8.474, 9.401, 20.844], [0.992, 7.35, 16.825], [3.428, 2.547, 19.803], [10.369, 0.199, 12.701], [9.604, 7.868, 20.171], [10.444, 5.065, 15.461], [4.898, 8.711, 20.692], [3.486, 0.838, 15.796], [3.595, 1.693, 18.296], [7.712, 0.746, 16.525], [5.565, 8.294, 15.85], [2.088, 7.46, 21.716], [1.612, 4.753, 13.217], [2.553, 6.871, 17.158], [8.498, 6.716, 21.592], [4.961, 3.766, 15.251], [5.22, 8.159, 22.474], [10.432, 8.546, 22.49], [7.023, 4.784, 17.739], [1.179, 0.651, 13.646], [2.677, 6.439, 18.877], [4.524, 2.069, 21.126], [9.805, 3.794, 19.554], [8.456, 8.41, 14.316]]}, "run_times": ["melt and quench of 2 cells with the learned potential PET-MAD, 64 runs (192 atoms): 2,609 to 7,186 s each on 4 vCPUs (AMD EPYC, Intel Xeon).", "r²SCAN relaxation, 127 runs (192 atoms): 134 to 1,825 s each on 16 vCPUs (AMD EPYC, Intel Xeon).", "HSE06 single point, 4 runs (192 atoms): 673 to 874 s each on 16 vCPUs (AMD EPYC)."]}